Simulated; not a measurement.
{"formula": "C4H12CaO10", "space_group": "P-1", "property": "point defect", "of": {"defect": "O vacancy", "site": ["O", "2i", 0.2978, 0.1417, 0.4013]}, "method": {"name": "r²SCAN+rVV10 supercell at one k-point, searched from several starting structures in PBEsol, corrected for its size, and set against HSE06's band edges", "program": "VASP 6.6.1, with our DFT code for the band edges and the permittivity, and pydefect 0.10.1 for the correction", "known_error": "Seven anion vacancies' levels were 0.6 eV from measured ones on average; formation energies were 0.5 eV off for Schottky and Frenkel pairs, nearly all in halides, and a like calculation of neutral oxygen vacancies was 0.8 eV off."}, "notes": ["Charges from +2 to −2 were calculated, in a supercell of 108 atoms whose images lie 8.5 Å apart. There, at one mean-value k-point, away from Γ, VASP relaxed 15 defect structures with PBEsol, and then, with r²SCAN+rVV10, the best at each charge that the defect held. A relaxation stops, often at its first step in the second functional, once it is predicted to gain under 4 meV more in the first or 8 meV in the second, and that gain is counted. One that runs out of steps may have up to 50 meV left. The size correction (after Kumagai and Oba) uses a static permittivity of 4.1 to 4.8 by axis. Of three sites it is on the one that is lowest at a charge of 0, by 0.25 and 1.70 eV in PBEsol. Its other charges were started only there, and on another site its levels may differ. Of the ten sites that O has, only three were calculated.", "The remaining notes are on the crystal's structure and ground state.", "The gap in r²SCAN+rVV10 is typically 20 to 30% too narrow, by our tests."], "caution": "Some of these results are doubtful; see the notes after them.", "structure": {"cell": {"a": 6.097, "b": 8.205, "c": 10.229, "alpha": 94.67, "beta": 105.09, "gamma": 108.43}, "sites": [["Ca", "2i", 0.1491, 0.3026, 0.2263], ["H", "2i", 0.0217, 0.2542, 0.7937], ["H", "2i", 0.1827, 0.5112, 0.9313], ["H", "2i", 0.1804, 0.9419, 0.045], ["H", "2i", 0.2122, 0.8629, 0.6338], ["H", "2i", 0.2542, 0.7834, 0.0328], ["H", "2i", 0.2306, 0.0195, 0.4097], ["H", "2i", 0.2825, 1.008, 0.7668], ["H", "2i", 0.2636, 0.2613, 0.6283], ["H", "2i", 0.3315, 0.5265, 0.5684], ["H", "2i", 0.3881, 0.1937, 0.0352], ["H", "2i", 0.4726, 0.1715, 0.4435], ["H", "2i", 0.5122, 0.1589, 0.178], ["C", "2i", 0.0778, 0.369, 0.746], ["C", "2i", 0.1222, 0.6522, 0.3856], ["C", "2i", 0.3108, 0.3745, 0.7087], ["C", "2i", 0.488, 0.3566, 0.837], ["O", "2i", 0.1113, 0.8168, 0.004], ["O", "2i", 0.1185, 0.5232, 0.8348], ["O", "2i", 0.1834, 0.5222, 0.4091], ["O", "2i", 0.2168, 0.8818, 0.7303], ["O", "2i", 0.2129, 0.7997, 0.4636], ["O", "2i", 0.2978, 0.1417, 0.4013], ["O", "2i", 0.3272, 0.5137, 0.1003], ["O", "2i", 0.3541, 0.152, 0.1175], ["O", "2i", 0.416, 0.5319, 0.6668], ["O", "2i", 0.4336, 0.2099, 0.8752]], "relaxed_in": "r²SCAN+rVV10", "starting_structure": "a measured one from the Crystallography Open Database"}, "values": {"host_band_gap_eV": 6.14, "stable_charges": [0], "transition_levels": [], "formation_energy_with_fermi_level_at_valence_band_top_eV": {"0": 1.53}, "formation_energy_with_fermi_level_in_mid_gap_eV": 1.53, "growth_for_these_energies": {"chemical_potentials_from_elements_at_0_K_eV": {"O": -2.08}, "in_equilibrium_with": ["the phases into which the crystal would decompose, in its place", "elemental C", "solid CO₂ from the Materials Project", "solid CaCO₃·6H₂O from the Materials Project", "solid CaCO₃ from the Materials Project"]}}, "ground_state": {"method": "r²SCAN+rVV10", "program": "our DFT code", "energy_above_hull_meV_per_atom": 71, "magnetic_order": "none"}, "notes_on_the_results": {"notes": ["Aligned by the mean electrostatic potential, HSE06's valence-band top lies 0.76 eV below r²SCAN+rVV10's, and its conduction-band bottom 0.57 eV above r²SCAN+rVV10's, whose gap is 4.81 eV with the supercell's settings. Unless it is said below, a deep level stays put while those edges move, so its depth changes by that edge's shift.", "The defect is neutral at every Fermi level, with no level in the gap.", "At a charge of 0, its 2 nearest H (at first 0.98 Å away) move about 0.6 Å inwards, and two H have formed a bond of 0.75 Å.", "By these energies the crystal can't form from H₂ and O₂ at 1000 K and 1 bar (−0.71 eV for H and −1.10 eV for O), so, of the growths that its competing phases allow, the one that needs the least of those gases is taken, whether or not it is the best. These energies put the crystal 71 meV per atom above its competing phases of other formulas, so it is taken as level with them, which narrows the chemical potentials' range or fixes them.", "No growth is in equilibrium with so unstable a crystal. Its own atoms' chemical potentials are on average 0.07 eV higher than those that are used, and one element's may be many times that, which would shift the formation energies, but not the levels.", "HSE06 often makes so wide a gap too narrow, by a few tenths of an eV or, in the widest, by over 2 eV, so levels may lie further from one edge or both than is given, and one just inside the true gap may be missed. The edges' error also passes into the formation energies of charged states, and of those with a shallow or localised carrier.", "The remaining notes are on the crystal's structure and ground state.", "Its volume ends 5% smaller than in the measured structure from which it began. The calculation leaves out thermal and zero-point expansion."]}, "run_times": {"this_property": ["Our DFT code, r²SCAN single point, 2 runs (54 atoms): 11 s (24 k-points) and 20 s (90 k-points) on 16 vCPUs (AMD EPYC).", "Our DFT code, r²SCAN single point with band energies, 3 runs (54 atoms, 24 k-points): from 12 s (bands at 15 k-points) to 31 s (bands at 114 k-points) on 16 vCPUs (AMD EPYC), summing to 57 s.", "Our DFT code, HSE06 single point with band energies (54 atoms, 12 k-points, bands at 2 k-points): 2.6 min on 16 vCPUs (AMD EPYC).", "Our DFT code, r²SCAN single point with band energies (54 atoms, 60 k-points, bands at 4 k-points): 13 s on 16 vCPUs (AMD EPYC).", "Our DFT code, r²SCAN DFPT Γ-point phonons, permittivity and Born charges with their ground state (54 atoms, 24 k-points, further k-points of its own for the field's response): 2.2 min on 16 vCPUs (AMD EPYC).", "pydefect, finite-size charge corrections, 10 runs: 2 to 3 s each on 4 vCPUs, summing to 23 s.", "Its runs, timed or not, include those on the perfect crystal, and any on an element, but not those behind its hull of competing phases."]}}